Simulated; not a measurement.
{"formula": "LiNbBr6", "space_group": "R-3", "property": "band gap", "method": {"name": "HSE06, without phonons or spin–orbit coupling, but for the values that name the coupling", "program": "dft", "known_error": "We have no test on such crystals, and in our tests on other compounds of early transition metals HSE06 was usually wider than the measured gap, mostly an edge of absorption, by 0.4 to 1.0 eV."}, "notes": ["The change that spin–orbit coupling makes to the gap is from HSE06 made self-consistent with it.", "Coordinates of k are in the reciprocal axes of the conventional cell."], "values": {"band_gap_eV": 2.07, "gap_type": "indirect", "valence_top_at": "Γ", "conduction_bottom_at": "zone-boundary point k = (0.5, 0, 0.5)", "least_direct_gap_eV": 2.17, "least_direct_gap_at": "Γ", "band_gap_with_spin_orbit_eV": 1.91, "least_direct_gap_with_spin_orbit_eV": 2.0}, "structure": {"cell": {"a": 6.512, "c": 17.845}, "sites": [["Li", "3a", 0, 0, 0], ["Nb", "3b", 0, 0, 0.5], ["Br", "18f", -0.0051, 0.3155, 0.581]], "relaxed_in": "r²SCAN+rVV10", "starting_structure": "a calculated one from the Alexandria database"}, "ground_state": {"method": "r²SCAN+rVV10", "program": "dft", "energy_above_hull_meV_per_atom": 35, "band_gap_eV": 1.49, "magnetic_order": "none"}, "run_times": {"this_property": ["HSE06 single point with band energies (8 atoms, 4×4×4 k-mesh, bands at 1 k-point): 11 s on 16 vCPUs (Intel Xeon).", "r²SCAN+SOC single point with band energies (8 atoms, 3×3×3 k-mesh, with a search for the band edges over many further k-points): 3 s on 16 vCPUs (AMD EPYC).", "HSE06+SOC single point (8 atoms, 4×4×4 k-mesh): 63 s on 16 vCPUs (Intel Xeon).", "r²SCAN single point, 2 runs (8 atoms): 9 s (50 k-points) and 11 s (6×6×6 k-mesh) on 4 vCPUs (Intel Xeon).", "r²SCAN single point with band energies, 3 runs (8 atoms, 50 k-points): from 9 s (bands at 15 k-points) to 12 s (bands at 25 k-points) on 4 vCPUs (Intel Xeon), summing to 33 s.", "Together these used 24 vCPU-minutes."]}}